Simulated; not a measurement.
{"formula": "LuP3O9", "space_group": "Cc", "property": "infrared spectrum", "method": {"name": "r²SCAN, from the harmonic vibrations at Γ and the Born charges", "program": "dft", "known_error": "In our tests of r²SCAN on 200 measured infrared and Raman lines of 41 crystals, half of the frequencies were within 1.6% and nine in ten within 7%, soft ones worst, but no intensity was compared with a measurement."}, "notes": ["By symmetry, the optical modes are 37A′ + 38A″, seen in both Raman and infrared spectra.", "Only a few kinds of bond are examined in naming a mode's motion, so it may also stretch others.", "The lines are at their harmonic, transverse frequencies. Stability away from Γ wasn't calculated. Intensities are areas, averaged over directions and for a mole of the formula as it's written. A relative one has the largest as 100. Brackets give the direction of the field that is absorbed. Only the main shares of the kinetic energy are given.", "The remaining notes are on the crystal's structure and ground state.", "The gap in r²SCAN is typically 20 to 30% too narrow, by our tests."], "caution": "Some of these results are doubtful; see the notes after them.", "values": {"infrared_active_lines": 75, "strongest_line_cm-1": 1085, "its_intensity_km_per_mol": 1541, "total_intensity_km_per_mol": 10846, "highest_polar_longitudinal_frequency_cm-1": 1332, "lines": [{"frequency_cm-1": 61, "symmetry": "A″ (∥ b)", "relative_intensity": 0, "raman_active": true, "kinetic_energy": "O 66%, Lu 27%"}, {"frequency_cm-1": 77, "symmetry": "A′ (⊥ b)", "relative_intensity": 0, "raman_active": true, "kinetic_energy": "O 60%, Lu 23%, P 17%"}, {"frequency_cm-1": 78, "symmetry": "A″ (∥ b)", "relative_intensity": 0, "raman_active": true, "kinetic_energy": "O 59%, Lu 22%, P 19%"}, {"frequency_cm-1": 88, "symmetry": "A″ (∥ b)", "relative_intensity": 0, "raman_active": true, "kinetic_energy": "O 51%, P 26%, Lu 23%"}, {"frequency_cm-1": 98, "symmetry": "A′ (⊥ b)", "relative_intensity": 0, "raman_active": true, "kinetic_energy": "O 63%, Lu 31%"}, {"frequency_cm-1": 104, "symmetry": "A′ (⊥ b)", "relative_intensity": 0, "raman_active": true, "kinetic_energy": "O 50%, P 26%, Lu 24%"}, {"frequency_cm-1": 108, "symmetry": "A″ (∥ b)", "relative_intensity": 0, "raman_active": true, "kinetic_energy": "Lu 57%, O 31%"}, {"frequency_cm-1": 112, "symmetry": "A′ (⊥ b)", "relative_intensity": 0, "raman_active": true, "kinetic_energy": "O 82%"}, {"frequency_cm-1": 116, "symmetry": "A″ (∥ b)", "relative_intensity": 0, "raman_active": true, "kinetic_energy": "O 80%"}, {"frequency_cm-1": 130, "symmetry": "A′ (⊥ b)", "relative_intensity": 0, "raman_active": true, "kinetic_energy": "O 80%"}, {"frequency_cm-1": 141, "symmetry": "A″ (∥ b)", "relative_intensity": 0, "raman_active": true, "kinetic_energy": "O 88%"}, {"frequency_cm-1": 143, "symmetry": "A′ (⊥ b)", "relative_intensity": 0, "raman_active": true, "kinetic_energy": "O 63%, Lu 30%"}, {"frequency_cm-1": 157, "symmetry": "A″ (∥ b)", "relative_intensity": 0, "raman_active": true, "kinetic_energy": "O 50%, Lu 41%"}, {"frequency_cm-1": 157, "symmetry": "A′ (⊥ b)", "relative_intensity": 3, "raman_active": true, "kinetic_energy": "O 74%, Lu 19%"}, {"frequency_cm-1": 181, "symmetry": "A″ (∥ b)", "relative_intensity": 5, "raman_active": true, "kinetic_energy": "O 54%, Lu 30%, P 16%"}, {"frequency_cm-1": 199, "symmetry": "A″ (∥ b)", "relative_intensity": 1, "raman_active": true, "kinetic_energy": "O 79%, P 17%"}, {"frequency_cm-1": 204, "symmetry": "A′ (⊥ b)", "relative_intensity": 10, "raman_active": true, "kinetic_energy": "O 58%, Lu 28%"}, {"frequency_cm-1": 209, "symmetry": "A″ (∥ b)", "relative_intensity": 0, "raman_active": true, "kinetic_energy": "O 79%, P 18%"}, {"frequency_cm-1": 212, "symmetry": "A′ (⊥ b)", "relative_intensity": 9, "raman_active": true, "kinetic_energy": "O 62%, Lu 25%"}, {"frequency_cm-1": 228, "symmetry": "A′ (⊥ b)", "relative_intensity": 3, "raman_active": true, "kinetic_energy": "O 74%, P 20%"}, {"frequency_cm-1": 234, "symmetry": "A″ (∥ b)", "relative_intensity": 2, "raman_active": true, "kinetic_energy": "O 74%"}, {"frequency_cm-1": 237, "symmetry": "A″ (∥ b)", "relative_intensity": 5, "raman_active": true, "kinetic_energy": "O 84%"}, {"frequency_cm-1": 248, "symmetry": "A′ (⊥ b)", "relative_intensity": 1, "raman_active": true, "kinetic_energy": "O 87%"}, {"frequency_cm-1": 269, "symmetry": "A′ (⊥ b)", "relative_intensity": 2, "raman_active": true, "kinetic_energy": "O 90%"}, {"frequency_cm-1": 278, "symmetry": "A″ (∥ b)", "relative_intensity": 0, "raman_active": true, "kinetic_energy": "O 79%, P 17%"}, {"frequency_cm-1": 292, "symmetry": "A″ (∥ b)", "relative_intensity": 0, "raman_active": true, "kinetic_energy": "O 84%, P 16%"}, {"frequency_cm-1": 301, "symmetry": "A′ (⊥ b)", "relative_intensity": 0, "raman_active": true, "kinetic_energy": "O 81%, P 18%"}, {"frequency_cm-1": 322, "symmetry": "A″ (∥ b)", "relative_intensity": 0, "raman_active": true, "kinetic_energy": "O 90%"}, {"frequency_cm-1": 334, "symmetry": "A′ (⊥ b)", "relative_intensity": 0, "raman_active": true, "kinetic_energy": "O 88%"}, {"frequency_cm-1": 342, "symmetry": "A″ (∥ b)", "relative_intensity": 0, "raman_active": true, "kinetic_energy": "O 88%"}, {"frequency_cm-1": 351, "symmetry": "A′ (⊥ b)", "relative_intensity": 0, "raman_active": true, "kinetic_energy": "O 90%"}, {"frequency_cm-1": 355, "symmetry": "A″ (∥ b)", "relative_intensity": 0, "raman_active": true, "kinetic_energy": "O 92%"}, {"frequency_cm-1": 370, "symmetry": "A′ (⊥ b)", "relative_intensity": 0, "raman_active": true, "kinetic_energy": "O 88%"}, {"frequency_cm-1": 392, "symmetry": "A″ (∥ b)", "relative_intensity": 7, "raman_active": true, "kinetic_energy": "O 89%"}, {"frequency_cm-1": 395, "symmetry": "A′ (⊥ b)", "relative_intensity": 6, "raman_active": true, "kinetic_energy": "O 86%"}, {"frequency_cm-1": 408, "symmetry": "A′ (⊥ b)", "relative_intensity": 1, "raman_active": true, "kinetic_energy": "O 84%, P 16%"}, {"frequency_cm-1": 427, "symmetry": "A′ (⊥ b)", "relative_intensity": 2, "raman_active": true, "kinetic_energy": "O 91%"}, {"frequency_cm-1": 436, "symmetry": "A″ (∥ b)", "relative_intensity": 2, "raman_active": true, "kinetic_energy": "O 90%"}, {"frequency_cm-1": 458, "symmetry": "A″ (∥ b)", "relative_intensity": 0, "raman_active": true, "kinetic_energy": "O 91%"}, {"frequency_cm-1": 470, "symmetry": "A′ (⊥ b)", "relative_intensity": 32, "raman_active": true, "kinetic_energy": "O 64%, P 36%"}, {"frequency_cm-1": 474, "symmetry": "A″ (∥ b)", "relative_intensity": 0, "raman_active": true, "kinetic_energy": "O 60%, P 40%"}, {"frequency_cm-1": 495, "symmetry": "A′ (⊥ b)", "relative_intensity": 2, "raman_active": true, "kinetic_energy": "O 70%, P 30%"}, {"frequency_cm-1": 500, "symmetry": "A″ (∥ b)", "relative_intensity": 24, "raman_active": true, "kinetic_energy": "O 64%, P 35%"}, {"frequency_cm-1": 510, "symmetry": "A″ (∥ b)", "relative_intensity": 0, "raman_active": true, "kinetic_energy": "O 66%, P 34%"}, {"frequency_cm-1": 516, "symmetry": "A′ (⊥ b)", "relative_intensity": 6, "raman_active": true, "kinetic_energy": "O 64%, P 35%"}, {"frequency_cm-1": 528, "symmetry": "A″ (∥ b)", "relative_intensity": 0, "raman_active": true, "kinetic_energy": "O 62%, P 37%"}, {"frequency_cm-1": 531, "symmetry": "A′ (⊥ b)", "relative_intensity": 13, "raman_active": true, "kinetic_energy": "O 68%, P 30%"}, {"frequency_cm-1": 549, "symmetry": "A′ (⊥ b)", "relative_intensity": 2, "raman_active": true, "kinetic_energy": "O 68%, P 31%"}, {"frequency_cm-1": 552, "symmetry": "A″ (∥ b)", "relative_intensity": 0, "raman_active": true, "kinetic_energy": "O 66%, P 33%"}, {"frequency_cm-1": 586, "symmetry": "A′ (⊥ b)", "relative_intensity": 5, "raman_active": true, "kinetic_energy": "O 75%, P 25%"}, {"frequency_cm-1": 586, "symmetry": "A″ (∥ b)", "relative_intensity": 0, "raman_active": true, "kinetic_energy": "O 76%, P 23%"}, {"frequency_cm-1": 670, "symmetry": "A′ (⊥ b)", "relative_intensity": 2, "raman_active": true, "kinetic_energy": "O 51%, P 49%"}, {"frequency_cm-1": 699, "symmetry": "A″ (∥ b)", "relative_intensity": 8, "raman_active": true, "kinetic_energy": "P 53%, O 47%"}, {"frequency_cm-1": 713, "symmetry": "A″ (∥ b)", "relative_intensity": 1, "raman_active": true, "kinetic_energy": "O 50%, P 50%"}, {"frequency_cm-1": 738, "symmetry": "A′ (⊥ b)", "relative_intensity": 3, "raman_active": true, "kinetic_energy": "P 75%, O 25%"}, {"frequency_cm-1": 759, "symmetry": "A′ (⊥ b)", "relative_intensity": 5, "raman_active": true, "kinetic_energy": "P 63%, O 37%"}, {"frequency_cm-1": 783, "symmetry": "A″ (∥ b)", "relative_intensity": 0, "raman_active": true, "kinetic_energy": "P 79%, O 21%", "motion": "stretches P–O"}, {"frequency_cm-1": 940, "symmetry": "A′ (⊥ b)", "relative_intensity": 63, "raman_active": true, "kinetic_energy": "O 87%", "motion": "stretches P–O"}, {"frequency_cm-1": 988, "symmetry": "A″ (∥ b)", "relative_intensity": 14, "raman_active": true, "kinetic_energy": "O 82%, P 18%", "motion": "stretches P–O"}, {"frequency_cm-1": 1008, "symmetry": "A″ (∥ b)", "relative_intensity": 83, "raman_active": true, "kinetic_energy": "O 79%, P 21%", "motion": "stretches P–O"}, {"frequency_cm-1": 1050, "symmetry": "A′ (⊥ b)", "relative_intensity": 18, "raman_active": true, "kinetic_energy": "O 75%, P 25%", "motion": "stretches P–O"}, {"frequency_cm-1": 1085, "symmetry": "A′ (⊥ b)", "relative_intensity": 100, "raman_active": true, "kinetic_energy": "O 71%, P 29%", "motion": "stretches P–O"}, {"frequency_cm-1": 1089, "symmetry": "A″ (∥ b)", "relative_intensity": 33, "raman_active": true, "kinetic_energy": "O 78%, P 22%", "motion": "stretches P–O"}, {"frequency_cm-1": 1121, "symmetry": "A″ (∥ b)", "relative_intensity": 4, "raman_active": true, "kinetic_energy": "O 90%", "motion": "stretches P–O"}, {"frequency_cm-1": 1123, "symmetry": "A′ (⊥ b)", "relative_intensity": 0, "raman_active": true, "kinetic_energy": "O 88%", "motion": "stretches P–O"}, {"frequency_cm-1": 1130, "symmetry": "A′ (⊥ b)", "relative_intensity": 1, "raman_active": true, "kinetic_energy": "O 92%", "motion": "stretches P–O"}, {"frequency_cm-1": 1168, "symmetry": "A″ (∥ b)", "relative_intensity": 1, "raman_active": true, "kinetic_energy": "O 76%, P 24%", "motion": "stretches P–O"}, {"frequency_cm-1": 1170, "symmetry": "A″ (∥ b)", "relative_intensity": 1, "raman_active": true, "kinetic_energy": "O 76%, P 24%", "motion": "stretches P–O"}, {"frequency_cm-1": 1201, "symmetry": "A′ (⊥ b)", "relative_intensity": 6, "raman_active": true, "kinetic_energy": "O 72%, P 28%", "motion": "stretches P–O"}, {"frequency_cm-1": 1228, "symmetry": "A′ (⊥ b)", "relative_intensity": 99, "raman_active": true, "kinetic_energy": "O 56%, P 44%", "motion": "stretches P–O"}, {"frequency_cm-1": 1239, "symmetry": "A′ (⊥ b)", "relative_intensity": 18, "raman_active": true, "kinetic_energy": "O 57%, P 43%", "motion": "stretches P–O"}, {"frequency_cm-1": 1239, "symmetry": "A″ (∥ b)", "relative_intensity": 2, "raman_active": true, "kinetic_energy": "O 58%, P 42%", "motion": "stretches P–O"}, {"frequency_cm-1": 1245, "symmetry": "A″ (∥ b)", "relative_intensity": 36, "raman_active": true, "kinetic_energy": "O 55%, P 45%", "motion": "stretches P–O"}, {"frequency_cm-1": 1251, "symmetry": "A′ (⊥ b)", "relative_intensity": 50, "raman_active": true, "kinetic_energy": "O 57%, P 43%", "motion": "stretches P–O"}, {"frequency_cm-1": 1329, "symmetry": "A″ (∥ b)", "relative_intensity": 1, "raman_active": true, "kinetic_energy": "O 59%, P 41%", "motion": "stretches P–O"}]}, "structure": {"cell": {"a": 14.032, "b": 6.687, "c": 9.972, "beta": 127.51}, "sites": [["Lu", "4a", 0, 0.2338, 0], ["P", "4a", 0.1499, 0.4129, 0.8336], ["P", "4a", 0.2574, 0.0778, 0.773], ["P", "4a", 0.3497, 0.3951, 0.6651], ["O", "4a", 0.0626, 0.3226, 0.8542], ["O", "4a", 0.1024, 0.4863, 0.1709], ["O", "4a", 0.1359, -0.0075, 0.1275], ["O", "4a", 0.2291, 0.4289, 0.4798], ["O", "4a", 0.2476, 0.2489, 0.876], ["O", "4a", 0.3213, 0.1828, 0.7037], ["O", "4a", 0.3441, 0.0718, 0.3988], ["O", "4a", 0.3633, 0.4531, 0.285], ["O", "4a", 0.4524, 0.3716, 0.6594]], "relaxed_in": "r²SCAN", "starting_structure": "a calculated one from the Materials Project"}, "ground_state": {"method": "r²SCAN", "program": "dft", "energy_above_hull_meV_per_atom": 11, "magnetic_order": "none"}, "notes_on_the_results": {"notes": ["The second strongest line, at 1228 cm⁻¹, is 99% as strong as the strongest, so a small error could make them change places.", "The Born charges, as means over directions and each element's atoms, are 4.00 for Lu, 3.80 for P and −1.71 for O. A line's dipole needn't follow from the mean Born charges, since their principal values run from −3.52 to −0.86 for O.", "The remaining notes are on the crystal's structure and ground state.", "The crystal lies 11 meV per atom above another structure of this formula, one from the Materials Project in space group P2_1/m."]}, "run_times": {"this_property": ["r²SCAN DFPT Γ-point phonons, permittivity and Born charges with their ground state (26 atoms, 30 k-points, further k-points of its own for the field's response): 2.1 min on 16 vCPUs (AMD EPYC)."]}}